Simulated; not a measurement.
{"formula": "Ba2(C2HO4)2(C2O4)·2H2O", "space_group": "P2_1/c", "property": "refractive index and optical absorption", "method": {"name": "r²SCAN+rVV10 by independent particles, moved to HSE06's gap, without excitons, local fields, phonons or spin–orbit coupling", "program": "dft", "known_error": "In our tests on 54 crystals with direct gaps over 1.2 eV, it missed the refractive index measured below the gap by 3% on average, while Abbe numbers were about a quarter too high, and absorption near the edge was often only half the measured."}, "notes": ["Local fields, which are strong in a molecule or a molecular ion, would lower the index most along its bonds, and can halve the birefringence, though they hardly changed a carbonate's.", "Coordinates of k are in the reciprocal axes of the conventional cell.", "The remaining notes are on the crystal's structure and ground state.", "The gap in r²SCAN+rVV10 is typically 20 to 30% too narrow, by our tests."], "caution": "Some of these results are doubtful; see the notes after them.", "structure": {"cell": {"a": 5.659, "b": 18.056, "c": 8.054, "beta": 126.64}, "sites": [["Ba", "4e", 0.1573, 0.0855, 0.3844], ["H", "4e", 0.1304, 0.6025, 0.8373], ["H", "4e", 0.2289, 0.5663, 0.7068], ["H", "4e", 0.3104, 0.7466, 0.8363], ["C", "4e", 0.1075, 0.2336, 0.667], ["C", "4e", 0.3687, 0.2299, 0.1829], ["C", "4e", 0.4833, 0.5158, 0.5828], ["O", "4e", 0.0705, 0.166, 0.6324], ["O", "4e", 0.0425, 0.7232, 0.3066], ["O", "4e", 0.2592, 0.5548, 0.5162], ["O", "4e", 0.2478, 0.5626, 0.8373], ["O", "4e", 0.3208, 0.0001, 0.7312], ["O", "4e", 0.433, 0.165, 0.2292], ["O", "4e", 0.5066, 0.2233, 0.6438]], "relaxed_in": "r²SCAN+rVV10", "starting_structure": "a calculated one from the Materials Project"}, "values": {"refractive_index_at_long_wavelengths": 1.59, "electronic_permittivity": 2.54, "refractive_index_at_589_nm": 1.61, "refractive_index_at_589_nm_by_polarisation": {"nearly perpendicular to the ab plane": 1.55, "at 10° from a": 1.61, "along b": 1.66}, "birefringence_at_long_wavelengths": 0.1, "birefringence_at_589_nm": 0.108, "abbe_number": 54, "onset_of_direct_absorption_at_1_per_μm_eV": 5.63, "onset_above_band_gap_eV": 1.06, "onset_of_direct_absorption_at_10_per_μm_eV": 6.27, "direct_absorption_at_589_nm_per_μm": 0, "efficiency_of_an_ideal_solar_cell_0.5_μm_thick_by_direct_absorption_percent": 0.0}, "ground_state": {"method": "r²SCAN+rVV10", "program": "dft", "energy_above_hull_meV_per_atom": 54, "magnetic_order": "none"}, "notes_on_the_results": {"notes": ["Every transition is moved up by 1.34 eV, which makes the least direct gap 4.71 eV, as in HSE06. The band gap in HSE06 is 4.57 eV, and without phonons nothing is absorbed between the two.", "The transition across r²SCAN+rVV10's least direct gap, at a point near k = (0.06, 0.08, 0.26), is forbidden or nearly so: its Kane energy 2|p|²/m is under 0.01 eV. The first transition at that point whose mean Kane energy is 1 eV or more lies 2.19 eV higher.", "Direct absorption that is under 1 per μm, but can still matter in a thick piece, begins at the least direct gap of 4.71 eV.", "Some polarisation reaches 1 per μm at 4.86 eV, but from 4.95 to 5.18 eV none does, and only at 5.76 eV do they all. The first polarisation lies along b and the last at 22° from a, 90° apart. In between, the strongest absorption falls back to 0.64 per μm, at 5.30 eV.", "Up to 12 eV, the mean ε₂, smoothed by 0.1 eV, has 5 peaks, of which the lowest in energy and the most prominent are 2.0 at 6.8 eV, 1.4 at 7.6 eV, 3.2 at 9.5 eV and 2.3 at 10.1 eV.", "A weaker band lies below the main absorption, and the onset at 1 per μm may be either's.", "The onsets share the error of HSE06's gap. In our tests on crystals other than halides to which it gave 4 to 6 eV, HSE06 missed 14 measured band gaps by 0.4 eV on average, nearly always too narrow, and 28 edges of absorption by as much, either way."]}, "run_times": {"this_property": ["HSE06 single point with band energies (56 atoms, 10 k-points, bands at 8 k-points): 54 s on 32 vCPUs (AMD EPYC).", "r²SCAN+rVV10 single point with independent-particle optics (56 atoms, 30 k-points, 304 bands, k·p interpolation between the k-points): 69 s on 16 vCPUs (AMD EPYC).", "r²SCAN+rVV10 single point with independent-particle optics (56 atoms, 30 k-points, 1 k-point for the optics, 103 empty bands): 48 s on 16 vCPUs (AMD EPYC).", "Together these used 60 vCPU-minutes."]}}